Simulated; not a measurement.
{"formula": "H2SO4", "space_group": "C2/c", "property": "band gap", "method": {"name": "HSE06, without phonons or spin–orbit coupling, but for the values that name the coupling", "program": "dft", "known_error": "In our tests on crystals of molecules or rare-gas atoms, HSE06's gap was 2 to 4.6 eV narrower than our G₀W₀'s and 3.8 narrower than one measured band gap, though 0.3 above one edge of absorption."}, "notes": ["Coordinates of k are in the reciprocal axes of the conventional cell."], "structure": {"cell": {"a": 8.151, "b": 4.539, "c": 8.456, "beta": 111.91}, "sites": [["H", "8f", 0.1262, 0.1499, 0.132], ["S", "4e", 0, 0.4355, 0.25], ["O", "8f", 0.0049, 0.2284, 0.1066], ["O", "8f", 0.1611, 0.401, 0.8209]], "relaxed_in": "r²SCAN+rVV10", "starting_structure": "a measured one from the Crystallography Open Database"}, "values": {"band_gap_eV": 8.37, "gap_type": "indirect", "valence_top_at": "zone-boundary point k = (1, 0, 0)", "conduction_bottom_at": "Γ", "least_direct_gap_eV": 8.73, "least_direct_gap_at": "Γ", "band_gap_with_spin_orbit_eV": 8.37}, "ground_state": {"method": "r²SCAN+rVV10", "program": "dft", "energy_above_hull_meV_per_atom": 0, "band_gap_eV": 7.03, "magnetic_order": "none"}, "notes_on_the_results": {"notes": ["Spin–orbit coupling doesn't change the gap in r²SCAN on this structure, and so is taken not to change HSE06's.", "The remaining notes are on the crystal's structure and ground state.", "Its volume ends 5% smaller than in the measured structure from which it began. The calculation leaves out thermal and zero-point expansion."]}, "run_times": {"this_property": ["HSE06 single point with band energies (14 atoms, 32 k-points, bands at 1 k-point): 6 s on 16 vCPUs (AMD EPYC).", "r²SCAN single point, 2 runs (14 atoms): 7 s (64 k-points) and 12 s (256 k-points) on 4 vCPUs (AMD EPYC).", "r²SCAN single point with band energies (14 atoms, 64 k-points, bands at 149 k-points): 6 s on 16 vCPUs (AMD EPYC).", "r²SCAN single point with band energies, 2 runs (14 atoms, 64 k-points): 9 s (bands at 18 k-points) and 9 s (bands at 15 k-points) on 4 vCPUs (AMD EPYC).", "r²SCAN+SOC single point with band energies (14 atoms, 64 k-points, with a search for the band edges over many further k-points): 8 s on 16 vCPUs (AMD EPYC).", "Together these used 7.8 vCPU-minutes.", "Of these, the runs added for a study of the band edges with spin–orbit coupling (methods run: r²SCAN, r²SCAN+SOC) used 6.2 vCPU-minutes.", "A calculation may also rest on runs that weren't added for it."]}}